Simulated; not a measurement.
{"formula": "LiBr·H2O", "space_group": "Pmma", "property": "relaxed structure and formation energy", "method": {"name": "r²SCAN+rVV10", "program": "dft", "known_error": "On layered crystals in our tests, it missed measured formation enthalpies by 0.08 eV per atom and volumes by 1.9% on average. Its competing phases and elements may have used any of our builds. Put on one zero, their energies agreed within 0.13 meV per atom in nine of ten, but about one magnetic run in fifty ended in another state."}, "notes": ["A learned potential took the relaxation's first steps, and DFT finished it. No distortion of lower symmetry was looked for, except any that an order of spins or orbitals brings, so the crystal may be unstable against one.", "The hull is built from a list of measured and predicted phases of these elements, in the same method. Most of those were relaxed by a learned potential and then loosely by DFT, which in a few left the potential's cell as it was.", "The formation energy leaves out zero-point energy, which matters with so much hydrogen.", "The formation energy is relative to bcc Li, O₂ molecules, H₂ molecules and solid Br₂.", "The gap in r²SCAN+rVV10 is typically 20 to 30% too narrow, by our tests."], "structure": {"cell": {"a": 5.953, "b": 4.004, "c": 5.232}, "sites": [["Li", "2a", 0, 0, 0], ["O", "2e", 0.25, 0, 0.2588], ["H", "4k", 0.25, 0.1901, 0.3761], ["Br", "2f", 0.25, 0.5, 0.7588]], "relaxed_in": "r²SCAN+rVV10", "before_relaxation": {"source": "a calculated one from the Alexandria database", "space_group": "Pmma", "cell": {"a": 6.147, "b": 4.097, "c": 5.243}, "sites": [["Li", "2a", 0, 0, 0], ["O", "2e", 0.25, 0, 0.2613], ["H", "4k", 0.25, 0.1882, 0.3801], ["Br", "2f", 0.25, 0.5, 0.7567]]}}, "values": {"formation_energy_eV_per_atom": -1.37, "energy_above_hull_meV_per_atom": 0, "cohesive_energy_eV_per_atom": 3.49, "band_gap_eV": 5.11, "gap_is_direct": false, "least_direct_gap_eV": 5.2, "density_g_per_cm3": 2.79, "volume_Å3_per_atom": 12.47, "magnetic_order": "none", "dimensions_of_bonding": 2, "is_polar": false, "nearest_neighbours_Å": {"O–H": 0.98, "Li–O": 2.01, "H–Br": 2.36}, "neighbours": {"Li": "2 O at 2.01 Å (180° apart) and 4 Br at 2.80 Å [LiO₂Br₄ octahedron, angles 85 to 95°]", "O": "2 H at 0.98 Å (102° apart) and 2 Li at 2.01 Å (Li–O–Li 95°)", "H": "1 O at 0.98 Å, facing 1 Br at 2.36 Å (O–H···Br 161°)", "Br": "2 H at 2.36 Å (bonded to other atoms) and 4 Li at 2.80 Å"}, "shortest_distances_of_other_pairs_Å": {"Li–Li": 2.98}, "lowest_mixture_of_other_formulas": [{"formula": "LiBr·2H2O", "space_group": "P2_1/c", "share_of_atoms": 0.8, "formation_energy_eV_per_atom": -1.27, "structure_is_by_analogy": true}, {"formula": "LiBr", "space_group": "Fm-3m", "share_of_atoms": 0.2, "formation_energy_eV_per_atom": -1.736, "structure_is_from": "the Materials Project"}], "energy_above_that_mixture_meV_per_atom": -7}, "measured": ["Measured on LiBr(H2O) (phase not stated): density 2.51 g/cm³.", "Measured on LiH2BrO (Cmcm): formation enthalpy -662.4 kJ/mol (powder, 298.15 K, National Bureau of Standards evaluation of thermochemical measurements).", "Measured on LiBr(H2O) (phase not stated): formation enthalpy -662.3 kJ/mol (298.15 K).", "Measured on LiH2BrO (Cmcm): volume 12.80 Å³/atom (diffraction)."], "notes_on_the_results": {"notes": ["Through its 2 O and 4 Br, Li shares faces with 2 Li, edges with 2 Li, and corners with 4 Li (Li–Br–Li 126°).", "The strongest bonds, judged by their lengths, form layers, and the shortest contact between those is H–Br at 2.36 Å. Between atoms other than H it is O–Br at 3.29 Å.", "Another structure of this formula, a measured one (COD 1535496) in space group Cmcm, lies 4 meV per atom below the crystal, which counts as a tie, and has nearly the same volume.", "No moments survive from a start with parallel spins.", "The band gap is indirect, from the zone-boundary point k = (0, 0.5, 0) to Γ. The least direct gap lies at Γ. Here k is in the reciprocal axes of the conventional cell."]}, "run_times": {"relaxation_and_ground_state": ["The learned potential PET-MAD, first guess at the structure, which DFT may not use (10 atoms): 17 s on 4 vCPUs (AMD EPYC).", "r²SCAN+rVV10 single point (10 atoms, 72 k-points, spin-polarised): 8 s on 4 vCPUs (Intel Xeon).", "r²SCAN+rVV10 relaxation (10 atoms, 72 k-points, 9 steps): 15 s on 4 vCPUs (Intel Xeon).", "r²SCAN+rVV10 relaxation (10 atoms, 320 k-points, 2 steps): 6 s on 16 vCPUs (Intel Xeon).", "r²SCAN+rVV10 single point with band energies, 3 runs (10 atoms, 72 k-points): from 5 s (bands at 10 k-points) to 8 s (bands at 114 k-points) on 4 vCPUs (Intel Xeon), summing to 19 s.", "Together these used 5.5 vCPU-minutes."]}}